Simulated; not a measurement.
{"formula": "CdSiAs2", "space_group": "I-42d", "property": "an insulator's gap by self-consistent GW, with excitons in the screening", "method": {"name": "QSGW with the vertex, starting from the crystal as relaxed in r²SCAN", "program": "VASP 6.6.1; our DFT code", "as_run": ["QSGW with the vertex, by VASP on top of our DFT code's G₀W₀, on the structure that r²SCAN relaxed in our DFT code, without spin–orbit coupling or phonons. Starting from HSE06, the levels and orbitals are iterated in both G and the screening, first plainly and then with the attraction between electrons and holes in the screening."], "by_quantity": ["band gap, least direct gap: QSGW with the vertex"], "in_general": "Quasiparticle self-consistent GW, with a vertex that adds the attraction between electrons and holes to its screening, and so removes most of plain QSGW's excess. A like method missed measured gaps by 0.3 eV on average over 101 crystals (Großmann and colleagues, 2025). Spin–orbit coupling and phonons, which both narrow gaps, are left out. Our DFT code calculates the first step and VASP the further cycles. Our own scripts extrapolate the first step in plane waves and k-points, add the cycles' change, corrected for their coarse mesh, and interpolate onto denser bands.", "caveats": ["The vertex's step is from 8 k-points, with 26 filled bands and 48 empty ones. The numerical error is about ±0.11 eV, its largest part from the vertex's bands and cycles."]}, "notes": ["QSGW with the vertex, by VASP on top of our DFT code's G₀W₀, on the structure that r²SCAN relaxed in our DFT code, without spin–orbit coupling or phonons. Starting from HSE06, the levels and orbitals are iterated in both G and the screening, first plainly and then with the attraction between electrons and holes in the screening.", "The attraction between electrons and holes makes the electrons screen more strongly, and that is what narrows the gap."], "values": {"band_gap_by_QSGW_with_the_vertex_in_eV": 1.56, "least_direct_gap_by_QSGW_with_the_vertex_in_eV": 1.56}, "structure": {"cell": {"a": 5.918, "c": 10.934}, "sites": [["Cd", "4a", 0, 0, 0], ["Si", "4b", 0, 0, 0.5], ["As", "8d", 0.2905, 0.25, 0.125]], "relaxed_in": "r²SCAN", "starting_structure": "a calculated one from the Materials Project"}, "notes_on_the_results": {"notes": ["Band gap by QSGW with the vertex: 1.56 eV, direct, at Γ.", "Between the two edge states HSE06 gives a gap of 1.44 eV, one step of GW from it gives 1.66, QSGW gives 1.71 and QSGW with the vertex gives 1.56."], "on_the_method": {"uncertainty_of_the_calculation": {"band gap": "0.11 eV"}}}, "run_times": {"this_calculation": ["Our DFT code, G₀W₀@HSE06 quasiparticle energies with their ground state (8 atoms, 32 k-points, 489 bands, 100 eV screening cutoff): 22 min on 4 vCPUs (Intel Xeon).", "Our DFT code, G₀W₀@HSE06 quasiparticle energies with their ground state (8 atoms, 4×4×4 k-mesh, 489 bands, 100 eV screening cutoff): 5.7 min on 16 vCPUs (AMD EPYC).", "Our DFT code, G₀W₀@r²SCAN quasiparticle energies with their ground state, 4 runs (8 atoms, 4 k-points): from 44 s (489 bands, 100 eV screening cutoff) to 30 min (1,877 bands, 260 eV screening cutoff) on 4 vCPUs (Intel Xeon), summing to 36 min.", "Our DFT code, r²SCAN single point with band energies (8 atoms, 75 k-points, bands at 10 k-points): 11 s on 4 vCPUs (Intel Xeon)."]}}